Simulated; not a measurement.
{"formula": "CoRuIr2", "space_group": "I4/mmm", "property": "Mössbauer parameters", "of": {"nucleus": "193Ir"}, "method": {"name": "r²SCAN", "program": "dft", "known_error": "These runs use the DFT code's usual PAW data, as the ground state did."}, "notes": ["The hyperfine field rests on the calculated magnetic order, leaves out its orbital and dipolar parts, which can be as large, and isn't given as a value. It has hardly been tested at this nucleus, and may be several times off.", "Spin–orbit coupling is left out, which can move the gradients at and beside Ir. In our tests it moved some heavy elements' by next to nothing, and Bi's in Bi₂Se₃ by over half.", "The gradients are those of the magnetic state, whose order, uneven filling of the orbitals or slight distortion can give a site a gradient or an asymmetry that the structure's symmetry forbids.", "The remaining notes are on the crystal's structure and ground state.", "r²SCAN puts the magnetic metals Cr, Fe and Co too low in energy beside many of their compounds, so one that has been made can seem unstable, most of all where that element is among its competing phases.", "r²SCAN can give a metal moments that are too large, or that the real one lacks, and can choose the wrong order."], "caution": "The crystal's structure or ground state is in some doubt; see the notes after the results.", "values": {"sites": {"Ir": {"isomer_shift_mm_per_s": 0.82, "quadrupole_splitting_mm_per_s": 0.52, "Vzz_1e21_V_per_m2": 3.39, "asymmetry": 0, "Vzz_axis": "along c", "contact_hyperfine_field_T": null}}}, "structure": {"cell": {"a": 3.755, "c": 7.547}, "sites": [["Co", "2a", 0, 0, 0], ["Ru", "2b", 0, 0, 0.5], ["Ir", "4d", 0, 0.5, 0.25]], "relaxed_in": "r²SCAN", "starting_structure": "a calculated one from the Alexandria database"}, "ground_state": {"method": "r²SCAN", "program": "dft", "energy_above_hull_meV_per_atom": 83, "magnetic_order": "ferromagnetic"}, "notes_on_the_results": {"notes": ["The parameters are for atoms at rest. Velocities are for the γ ray of 73 keV. The splitting has the sign of eQVzz, for the ground level's tabulated quadrupole moment Q of +751 mb (Stone, IAEA, INDC(NDS)-0833, 2021).", "At Ir the calculation gives a contact hyperfine field of −29.7 T, counted as positive along the crystal's net spin moment.", "By Löwdin's projections in the DFT code, Ir's d orbitals hold 7.90 electrons, and dxy + dx²−y² − (dxz + dyz)/2 − dz² is −0.04, with z along the axis of Vzz. These counts move charge from anions to cations, so they compare only between sites with like neighbours, and to about 0.03 electron. A positive imbalance makes Vzz more positive, but uneven p orbitals, which aren't counted, often outweigh it.", "The isomer shift is against Ir metal, from the density at the nucleus by a straight line that is fitted to the measured shifts of 7 sites. So few sites make the known error itself unsure, and five of them are complex ions, which we calculated in salts of our own choice.", "The remaining notes are on the crystal's structure and ground state.", "A non-collinear magnetic order, of which none was calculated, is likely to be lower."]}, "run_times": {"this_property": ["r²SCAN single point with electric field gradients (4 atoms, 21,296 k-points, spin-polarised): 2.2 min on 16 vCPUs (Intel Xeon).", "r²SCAN single point with electric field gradients on a coarser k-mesh as a check (4 atoms, 7,776 k-points, spin-polarised): 2.2 min on 4 vCPUs (Intel Xeon).", "r²SCAN single point (4 atoms, 4,800 k-points, spin-polarised): 2.6 min on 4 vCPUs (Intel Xeon).", "Together these used 55 vCPU-minutes."]}}